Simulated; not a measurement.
{"formula": "LaBi3Se6", "space_group": "P2_1/m", "property": "point defect", "of": {"defect": "interstitial Bi"}, "method": {"name": "HSE06 supercell at one k-point, with the atoms held where r²SCAN+rVV10 left them after a search in PBEsol, and corrected for its size", "program": "VASP 6.6.1, with our DFT code for the band gap and the permittivities, and pydefect 0.10.1 for the correction"}, "notes": ["Charges from +3 to +1 were calculated, in a supercell of 60 atoms whose images lie 12.1 Å apart. There, at one mean-value k-point, away from Γ, VASP relaxed twelve defect structures with PBEsol, and then, with r²SCAN+rVV10, the best at each charge that the defect held. A relaxation stops, often at its first step in the second functional, once it is predicted to gain under 4 meV more in the first or 8 meV in the second, and that gain is counted. One that runs out of steps may have up to 50 meV left. The size correction (after Kumagai and Oba) uses a static permittivity of 24 to 43 by axis.", "Each charge's spin was chosen at a k-point that splits degenerate levels, and in PBEsol unless another came close there, so a higher one may be the true one. Only its likeliest places were calculated, so a lower one may have been missed. Only the nearest neighbours are listed, so longer bonds may be left out.", "The remaining notes are on the crystal's structure and ground state.", "Without spin–orbit coupling, the gap in r²SCAN+rVV10 of a compound of Pb, Bi or Po can be far wider than the real one, as it is in PbTe and Bi₂Te₃.", "With spin–orbit coupling a gap in r²SCAN+rVV10 is usually too narrow, so it needn't be nearer the real one than the gap without."], "caution": "Some of these results are doubtful; see the notes after them.", "structure": {"cell": {"a": 12.213, "b": 4.164, "c": 12.117, "beta": 108.36}, "sites": [["La", "2e", 0.1918, 0.25, 0.0419], ["Bi", "2e", 0.3385, 0.25, 0.4434], ["Bi", "2e", 0.5978, 0.25, 0.1505], ["Bi", "2e", 0.9711, 0.25, 0.6905], ["Se", "2e", 0.1193, 0.25, 0.4758], ["Se", "2e", 0.2439, 0.25, 0.8015], ["Se", "2e", 0.5723, 0.25, 0.3958], ["Se", "2e", 0.6065, 0.25, 0.9229], ["Se", "2e", 0.7701, 0.25, 0.7508], ["Se", "2e", 0.9669, 0.25, 0.1111]], "relaxed_in": "r²SCAN+rVV10", "starting_structure": "a calculated one from the Alexandria database"}, "values": {"host_band_gap_eV": 1.57, "stable_charges": [3, 2, 1, 0], "further_charges_may_be_stable": true, "transition_levels": [{"charges": "+3/+2", "above_valence_band_eV": 0.98, "below_conduction_band_eV": 0.59}, {"charges": "+2/+1", "above_valence_band_eV": 1.0, "below_conduction_band_eV": 0.57}, {"charges": "+1/0", "above_valence_band_eV": 1.57, "below_conduction_band_eV": 0.0, "kind": "shallow donor"}]}, "ground_state": {"method": "r²SCAN+rVV10", "program": "our DFT code", "energy_above_hull_meV_per_atom": 3, "magnetic_order": "none"}, "notes_on_the_results": {"notes": ["VASP then ran HSE06 on three of the defect's structures and on the perfect cell, with the atoms held. Those are the states that were stable in r²SCAN or might become so, and the hybrid hasn't tested any other charge. The valence-band top is the perfect cell's highest level, moved by r²SCAN's step from its k-point to the true top, and the gap of 1.6 eV is HSE06's by our DFT code. These values leave out spin–orbit coupling, which narrows the ground state's gap by 0.72 eV.", "As the Fermi level rises through the gap, the defect's charge goes from +3 to +2, then +1, then 0. (+3/+2) lies 0.98 eV above the valence-band top and 0.59 eV below the conduction-band bottom. (+2/+1) lies 1.00 eV above the valence-band top and 0.57 eV below the conduction-band bottom. (+1/0) is shallow: no supercell had that charge, and a hydrogen-like model with a calculated band mass of 0.48 free-electron masses binds it by under 0.01 eV. No negative state was found to be stable in the gap.", "Counting from the valence-band top, the study from r²SCAN+rVV10's energies, in the same gap, has (+3/+2) at 0.93 eV; (+2/+1) at 0.96 eV; (+1/0) shallow, under 0.01 eV from the conduction-band bottom by a hydrogen-like model.", "At a charge of +3, it has 5 Se at 2.78 to 2.94 Å. At a charge of +2, with one unpaired electron and 44% of the atoms' spin on one Bi, it has 6 Se at 2.84 to 3.44 Å. At a charge of +1, it has 5 Se at 2.86 to 3.22 Å and 2 Bi at 3.39 to 3.42 Å.", "No run was made at a charge of 0, so a deeper state there isn't ruled out. No run was made at a negative charge, since the search stops where PBEsol shows no level of the defect's own for more electrons, so such a state isn't ruled out. The search stops at a charge of +3, though the defect has more electrons to lose. So a level may be missing where the Fermi level is low.", "A shallow level's depth isn't the hybrid's own, since the model takes its mass and permittivity from the study in r²SCAN. The charge +2 is stable by only 0.01 eV, which is within this method's error, so it may not be stable at all.", "The remaining notes are on the crystal's structure and ground state.", "The ground state's band edges weren't searched for again with spin–orbit coupling, so its gap with that may be too wide."], "on_the_method": {"known_error": "This sort of defect wasn't checked systematically, but donors' levels deeper than 0.1 eV were 0.3 eV from measured ones on average, and anion vacancies' 0.5 eV."}}, "run_times": {"this_property": ["Our DFT code, r²SCAN single point (20 atoms, 18 k-points): 16 s on 4 vCPUs (AMD EPYC).", "Our DFT code, r²SCAN single point (20 atoms, 81 k-points): 19 s on 16 vCPUs (Intel Xeon).", "Our DFT code, r²SCAN single point with band energies, 2 runs (20 atoms, 18 k-points): 16 s (bands at 34 k-points) and 33 s (bands at 67 k-points) on 16 vCPUs (AMD EPYC).", "Our DFT code, r²SCAN single point with band energies, 2 runs (20 atoms): 26 s (18 k-points, bands at 11 k-points) and 33 s (36 k-points, bands at 4 k-points) on 4 vCPUs (AMD EPYC).", "Our DFT code, HSE06 single point with band energies (20 atoms, 36 k-points, bands at 4 k-points): 94 min on 32 vCPUs (AMD EPYC).", "Our DFT code, r²SCAN DFPT Γ-point phonons, permittivity and Born charges with their ground state (20 atoms, 48 k-points, further k-points of its own for the field's response): 6.4 min on 16 vCPUs (AMD EPYC).", "pydefect, finite-size charge corrections, 24 runs: 2 to 4 s each on 4 vCPUs (AMD EPYC), summing to 62 s.", "Its runs, timed or not, include those on the perfect crystal, and the semilocal search for the defect's structures."]}}